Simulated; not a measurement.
{"formula": "LaN", "space_group": "P6_3mc", "property": "Raman spectrum", "method": {"name": "harmonic modes at Γ, from force constants, Born charges and Raman tensors by perturbation theory in r²SCAN, with Placzek's formula for a powder's areas at 532 nm and 300 K, off resonance", "program": "The DFT code, with our own scripts for the modes, their symmetries and their areas", "known_error": "In our tests on 40 insulators, half of 110 measured Raman lines were met within 1.4%, and nine in ten within 7%; the line of largest area was the one that is measured strongest in 8 of 10 crystals (whose spectra we took from memory), and no efficiency was set against a measured one."}, "notes": ["Strongest means of largest area. Widths aren't calculated, and a narrow line may stand taller.", "Only a few kinds of bond are examined in naming a mode's motion, so it may also stretch others.", "Stability away from Γ wasn't calculated.", "The remaining notes are on the crystal's structure and ground state.", "The gap in r²SCAN is typically 20 to 30% too narrow, by our tests."], "caution": "Some of these results are doubtful; see the notes after them.", "structure": {"cell": {"a": 4.157, "c": 5.857}, "sites": [["La", "2b", "1/3", "2/3", 0], ["N", "2b", "1/3", "2/3", 0.4207]], "relaxed_in": "r²SCAN", "starting_structure": "a calculated one from the Alexandria database"}, "values": {"lines_allowed_by_symmetry": 4, "strongest_line_cm-1": 322, "strongest_line_percent_of_area": 76, "strongest_line_efficiency_1e-9_per_cm_per_sr": 3100, "total_efficiency_1e-9_per_cm_per_sr": 4100, "lines": [{"frequency_cm-1": 94, "symmetry": "E2", "area_percent_of_strongest": "<1", "kinetic_energy_and_motion": "La 92%"}, {"frequency_cm-1": 282, "symmetry": "A1", "area_percent_of_strongest": 26, "kinetic_energy_and_motion": "N 91%; stretches La–N"}, {"frequency_cm-1": 322, "symmetry": "E2", "area_percent_of_strongest": 100, "kinetic_energy_and_motion": "N 92%; stretches La–N"}, {"frequency_cm-1": 347, "symmetry": "E1", "area_percent_of_strongest": 6, "kinetic_energy_and_motion": "N 91%; stretches La–N"}], "optical_modes_by_where_symmetry_allows_them": {"Raman": "2E2", "Raman and infrared": "A1 + E1", "neither Raman nor infrared": "2B1"}, "mean_electronic_permittivity": 6.55}, "ground_state": {"method": "r²SCAN", "program": "dft", "energy_above_hull_meV_per_atom": 26, "magnetic_order": "none"}, "notes_on_the_results": {"notes": ["With a least direct gap of only 1.75 eV in r²SCAN, the Raman strengths are rough, and in our test a gap of 1.2 eV gave ZnO the wrong strongest line. They grow fast as a gap narrows, so any error in the gap shows in them, and a laser of 2.33 eV that is near the real gap, or above it, gives other strengths, by resonance.", "Polar modes are given at their transverse frequencies, with only the Raman area that is scattered within about 15 cm⁻¹ of those. Their longitudinal and oblique waves scatter at other frequencies, up to 539 cm⁻¹, and are left out of the lines, the total and the shares.", "The remaining notes are on the crystal's structure and ground state.", "The crystal lies 26 meV per atom above another structure of this formula, one from our own calculations in space group I4mm.", "Another structure of this formula, a measured one (COD 1537959) in space group Fm-3m, lies 15 meV per atom below the crystal."]}, "run_times": {"this_property": ["r²SCAN DFPT Γ-point phonons, permittivity and Born charges with their ground state (4 atoms, 245 k-points, further k-points of its own for the field's response): 39 s on 4 vCPUs (Intel Xeon).", "r²SCAN DFPT Raman tensors and χ⁽²⁾ with their ground state (4 atoms, 144 k-points, 486-point k-mesh for the density and further k-points of its own for the field's response): 59 s on 16 vCPUs (Intel Xeon).", "Together these used 18 vCPU-minutes."]}}